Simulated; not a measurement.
{"formula": "Au8GaSi2", "space_group": "C2/m", "property": "Mössbauer parameters", "of": {"nucleus": "197Au"}, "method": {"name": "r²SCAN", "program": "dft", "known_error": "Those of linear gold(I) were 11 to 38% too small, and those of square-planar gold(III) up to 1.9 mm/s off, most of all where the measured one is near zero."}, "notes": ["Spin–orbit coupling is left out, which can move the gradients at and beside Au. In our tests it moved some heavy elements' by next to nothing, and Bi's in Bi₂Se₃ by over half.", "Where the asymmetry is near 1, the signs and Vzz's axis say little.", "The line was fitted to shifts from −1.47 to +2.45 mm/s, so one outside that range may be further off."], "caution": "Some of these results are doubtful; see the notes after them.", "structure": {"cell": {"a": 17.537, "b": 3.51, "c": 6.409, "beta": 95.97}, "sites": [["Au", "4i", 0.0658, 0, 0.6539], ["Au", "4i", 0.1568, 0, 1.0456], ["Au", "4i", 0.3072, 0, 0.2961], ["Au", "4i", 0.4385, 0, 0.7086], ["Ga", "2a", 0, 0, 0], ["Si", "4i", 0.294, 0, 0.6839]], "relaxed_in": "r²SCAN", "starting_structure": "a calculated one from the Alexandria database"}, "values": {"sites": {"Au1": {"isomer_shift_mm_per_s": null, "quadrupole_splitting_mm_per_s": -1.44, "Vzz_1e21_V_per_m2": -13.5, "asymmetry": 0.11, "Vzz_axis": "towards a neighbouring Au"}, "Au2": {"isomer_shift_mm_per_s": null, "quadrupole_splitting_mm_per_s": -1.86, "Vzz_1e21_V_per_m2": -17.5, "asymmetry": 0.17, "Vzz_axis": "at 44° to its shortest bond (to Si)"}, "Au3": {"isomer_shift_mm_per_s": null, "quadrupole_splitting_mm_per_s": 0.63, "Vzz_1e21_V_per_m2": 5.22, "asymmetry": 0.94, "Vzz_axis": "along b"}, "Au4": {"isomer_shift_mm_per_s": null, "quadrupole_splitting_mm_per_s": -0.77, "Vzz_1e21_V_per_m2": -7.27, "asymmetry": 0.06, "Vzz_axis": "towards a neighbouring Si"}}}, "ground_state": {"method": "r²SCAN", "program": "dft", "energy_above_hull_meV_per_atom": 47, "magnetic_order": "none"}, "notes_on_the_results": {"notes": ["The parameters are for atoms at rest. Velocities are for the γ ray of 77.3 keV. The splitting has the sign of eQVzz, for the ground level's tabulated quadrupole moment Q of +547 mb (Stone, IAEA, INDC(NDS)-0833, 2021). A site's number counts its element's sites in the structure's order.", "At Au1 the isomer shift comes out as +0.81 mm/s.", "At Au2 the isomer shift comes out as +1.77 mm/s.", "At Au3 the isomer shift comes out as +2.55 mm/s.", "At Au4 the isomer shift comes out as +1.28 mm/s.", "At Au4, a coarser mesh of k-points changes the quadrupole splitting by 0.05 mm/s.", "By Löwdin's projections in the DFT code, Au1's d orbitals hold 9.71 electrons, and dxy + dx²−y² − (dxz + dyz)/2 − dz² is +0.01, with z along the axis of Vzz; Au2's d orbitals hold 9.65 electrons, and dxy + dx²−y² − (dxz + dyz)/2 − dz² is +0.04, with z along the axis of Vzz; Au4's d orbitals hold 9.67 electrons, and dxy + dx²−y² − (dxz + dyz)/2 − dz² is +0.04, with z along the axis of Vzz. These counts move charge from anions to cations, so they compare only between sites with like neighbours, and to about 0.03 electron. A positive imbalance makes Vzz more positive, but uneven p orbitals, which aren't counted, often outweigh it.", "The isomer shift is against a source in Pt, from the density at the nucleus by a straight line that is fitted to the measured shifts of 12 sites. It misses those by nearly a fifth of their range, so the shift isn't given as a value.", "The remaining notes are on the crystal's structure and ground state.", "The crystal's relaxation moved far from the starting structure."]}, "run_times": {"this_property": ["r²SCAN single point with electric field gradients (11 atoms, 972 k-points): 48 s on 16 vCPUs (Intel Xeon).", "r²SCAN single point with electric field gradients on a coarser k-mesh as a check (11 atoms, 480 k-points): 70 s on 4 vCPUs (Intel Xeon).", "r²SCAN single point (11 atoms, 480 k-points): 19 s on 16 vCPUs (AMD EPYC).", "Together these used 23 vCPU-minutes."]}}